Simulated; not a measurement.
{"formula": "Y4CrOS6", "space_group": "Pmn2_1", "property": "surface energy and band edges", "of": {"face": "(1 1 0)", "termination": "half a plane of Cr, with 2 S at 0.56 Å beneath it as cut"}, "method": {"name": "r²SCAN on a slab, with HSE06 for the band edges that are marked so", "program": "dft", "known_error": "Magnets with a gap are untested, and on ten faces of other crystals ionisation energies were on average 0.8 eV too low in r²SCAN and 0.4 eV off in HSE06, and up to 1.7 and 1.1 too low."}, "notes": ["The slab was started in the crystal's magnetic order, and no other was tried at the face.", "The band edges are the crystal's own, and leave out the face's states in the gap.", "The moments are sizes, for each element's outermost atoms, however deep those lie. Each is within a sphere whose radius is about 0.4 of its atom's shortest bond, so a change in that bond at the face changes the value by that alone.", "The cut leaves half of one plane on each side, and a face that ends in a whole plane can have very different values.", "The slab's atoms weren't shaken in DFT, so any distortion that orders the orbitals at the face may have been missed. In our tests with a U on six faces whose ions have a choice of orbitals, shaking lowered two surface energies, by 12 and 23%.", "The slab is bare and stoichiometric. A learned potential (PET-OMat) chose its cut and starting positions, from which r²SCAN relaxed it, with its middle held. A reconstruction may have been missed.", "The remaining notes are on the crystal's structure and ground state.", "r²SCAN can choose the wrong magnetic order, or give one to a crystal that really has none.", "r²SCAN puts the magnetic metals Cr, Fe and Co too low in energy beside many of their compounds, so this crystal's energy above the hull may be too high."], "caution": "Some of these results are doubtful; see the notes after them.", "values": {"surface_energy_J_per_m2": 0.72, "ionisation_energy_eV": 4.41, "electron_affinity_eV": 3.89, "ionisation_energy_hse06_eV": 4.89, "electron_affinity_hse06_eV": 2.88, "gap_at_face_eV": 0.24, "empty_surface_states_below_conduction_bottom_eV": 0.28, "tensile_surface_stress_averaged_over_directions_N_per_m": 2.0, "outer_atoms_move_out_from_slab_middle_A": {"Cr": -0.09}, "moment_within_spheres_of_topmost_atoms_μB": {"Cr": 3.34}, "their_moment_within_spheres_in_the_crystal_μB": {"Cr": 3.26}}, "structure": {"cell": {"a": 9.067, "b": 15.716, "c": 6.538}, "sites": [["Y", "2a", 0, 0.0496, 0], ["Y", "2a", 0, 0.45, 0.4601], ["Y", "2a", 0, 0.5836, 0.9908], ["Y", "2a", 0, 0.8996, 0.5306], ["Y", "4b", 0.1999, 0.6506, 0.4628], ["Y", "4b", 0.2072, 0.8545, 0.9946], ["Cr", "2a", 0, 0.252, 0.8199], ["Cr", "2a", 0, 0.2531, 0.3192], ["O", "2a", 0, 0.5823, 0.3333], ["O", "2a", 0, 0.9162, 0.8688], ["S", "2a", 0, 0.1256, 0.6175], ["S", "2a", 0, 0.3772, 0.0533], ["S", "2a", 0, 0.7171, 0.7374], ["S", "2a", 0, 0.7779, 0.2473], ["S", "4b", 0.1858, 0.1873, 0.0983], ["S", "4b", 0.187, 0.3113, 0.5658], ["S", "4b", 0.1942, 0.9818, 0.2902], ["S", "4b", 0.2008, 0.5176, 0.7358]], "relaxed_in": "r²SCAN", "starting_structure": "a guess, made by putting other elements into another crystal's structure, and relaxing or resizing it with learned potentials", "slab": {"atoms": 144, "thickness_A": 23.6, "surface_cell": {"a": 6.54, "b": 18.14, "gamma": 90.0}}}, "ground_state": {"method": "r²SCAN", "program": "dft", "energy_above_hull_meV_per_atom": 60, "magnetic_order": "ferrimagnetic"}, "notes_on_the_results": {"notes": ["The cut breaks 13.5 Y–S (2.79 to 3.16 Å) and 10.1 Cr–S (2.39 to 2.68 Å) bonds per nm², besides 5.1 Y–Cr (3.23 to 3.35 Å) contacts, for the two new faces together.", "Another cut of this face, which the learned potential puts about as low or lower, wasn't calculated to the end or failed a check.", "The remaining notes are on the crystal's structure and ground state.", "The crystal's relaxation began in space group P6_3mc with 24 atoms in the primitive cell, and didn't keep that symmetry.", "Its opposed Cr moments are equal, as in an antiferromagnet, and it counts as ferrimagnetic only because no symmetry relates their sites.", "Against the structure on which the magnetic orders were first compared, the lowest one's relaxation shifts atoms by up to 0.30 Å.", "Without a U, the gap in r²SCAN of a compound with moments on an open d shell can be several times too narrow."]}, "run_times": {"this_property": ["The learned potential PET-OMat, first guess at the structure, which DFT may not use (48 atoms): 12 s on 4 vCPUs (AMD EPYC).", "The learned potential PET-OMat, screening and relaxations of candidate slabs, 4 runs: from 2.4 min (at most 96 atoms, 1 face) to 8.0 min (at most 200 atoms, 5 faces) on 16 vCPUs, summing to 20 min.", "r²SCAN relaxation in a fixed cell, 9 runs (spin-polarised, cell with vacuum): from 83 s (48 atoms, 12 k-points, 7 steps) to 14 min (96 atoms, 18 k-points, 6 steps) on 16 vCPUs, summing to 51 min.", "r²SCAN relaxation in a fixed cell, 3 runs (144 atoms, spin-polarised, cell with vacuum): from 5.3 min (12 k-points, 6 steps) to 23 min (18 k-points, 9 steps) on 32 vCPUs, summing to 43 min.", "r²SCAN single point, 13 runs (spin-polarised): from 30 s (48 atoms, 6 k-points, cell with vacuum) to 6.8 min (96 atoms, 36 k-points, cell with vacuum) on 16 vCPUs, summing to 40 min.", "r²SCAN single point, 3 runs (144 atoms, spin-polarised, cell with vacuum): from 10 min (36 k-points) to 14 min (27 k-points) on 32 vCPUs, summing to 37 min.", "r²SCAN single point with band energies, 3 runs (spin-polarised): from 20 s (48 atoms, 8 k-points, bands at 1 k-point) to 5.0 min (96 atoms, 20 k-points, bands at 14 k-points, cell with vacuum) on 16 vCPUs, summing to 6.0 min.", "r²SCAN single point with band energies, 2 runs (144 atoms, 27 k-points, bands at 10 k-points, spin-polarised, cell with vacuum): 13 to 18 min each on 32 vCPUs (Intel Xeon).", "HSE06 single point with band energies (48 atoms, 8 k-points, bands at 2 k-points, spin-polarised): 2.4 min on 32 vCPUs (Intel Xeon).", "HSE06 single point (48 atoms, 6 k-points, spin-polarised, cell with vacuum): 2.8 min on 16 vCPUs (AMD EPYC).", "HSE06 single point, 3 runs (96 atoms, 8 k-points, spin-polarised, cell with vacuum): 34 to 44 min each on 32 vCPUs (Intel Xeon), summing to 1.9 h.", "Together these used 152 vCPU-hours.", "These runs were for 5 cuts of its faces together."]}}